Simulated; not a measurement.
{"formula": "ZnSb2O6", "space_group": "P4_2/mnm", "property": "point defect", "of": {"defect": "interstitial H"}, "method": {"name": "r²SCAN supercell at one k-point, searched from several starting structures in PBEsol, corrected for its size, and set against HSE06's band edges", "program": "VASP 6.6.1, with our DFT code for the band edges and the permittivity, and pydefect 0.10.1 for the correction", "known_error": "Hydrogen's levels were 0.07 eV from measured ones on average in eight semiconductors; formation energies were 0.5 eV off for Schottky and Frenkel pairs, nearly all in halides, and a like calculation of neutral oxygen vacancies was 0.8 eV off."}, "notes": ["Charges from +1 to −1 were calculated, in a supercell of 90 atoms whose images lie 10.4 Å apart. There, at one mean-value k-point, away from Γ, VASP relaxed twelve defect structures with PBEsol, and then, with r²SCAN, the best at each charge that the defect held. A relaxation stops, often at its first step in the second functional, once it is predicted to gain under 4 meV more in the first or 8 meV in the second, and that gain is counted. One that runs out of steps may have up to 50 meV left. The size correction (after Kumagai and Oba) uses a static permittivity of 10.0 to 12.6 by axis.", "Only its likeliest places were calculated, so a lower one may have been missed. Only the nearest neighbours are listed, so longer bonds may be left out. HSE06 often makes so wide a gap too narrow, by a few tenths of an eV or, in the widest, by over 2 eV, so levels may lie further from one edge or both than is given, and one just inside the true gap may be missed. The edges' error also passes into the formation energies of charged states, and of those with a shallow or localised carrier.", "The remaining notes are on the crystal's structure and ground state.", "The gap of an oxide of Zn, Cd, In or tetravalent Sn in r²SCAN is often half the real one."], "structure": {"cell": {"a": 4.682, "c": 9.294}, "sites": [["Zn", "2a", 0, 0, 0], ["Sb", "4e", 0, 0, 0.3322], ["O", "4f", 0.3111, 0.3111, 0], ["O", "8j", 0.3007, 0.3007, 0.3267]], "relaxed_in": "r²SCAN", "starting_structure": "a measured one from the Crystallography Open Database"}, "values": {"host_band_gap_eV": 2.77, "stable_charges": [1, 0], "transition_levels": [{"charges": "+1/0", "above_valence_band_eV": 2.74, "below_conduction_band_eV": 0.02, "kind": "shallow donor"}], "formation_energy_with_fermi_level_at_valence_band_top_eV": {"+1": -1.97, "0": 0.77}, "formation_energy_with_fermi_level_in_mid_gap_eV": -0.58, "growth_for_these_energies": {"favours_the_defect": "most", "chemical_potentials_from_elements_at_0_K_eV": {"H": -0.71}, "in_equilibrium_with": ["H₂ gas at 1000 K and 1 bar"]}}, "ground_state": {"method": "r²SCAN", "program": "our DFT code", "energy_above_hull_meV_per_atom": 0, "magnetic_order": "none"}, "notes_on_the_results": {"notes": ["Aligned by the mean electrostatic potential, HSE06's valence-band top lies 0.93 eV below r²SCAN's, and its conduction-band bottom 0.28 eV above r²SCAN's, whose gap is 1.56 eV with the supercell's settings. These values leave out spin–orbit coupling, which hardly changes the ground state's gap. Unless it is said below, a deep level stays put while those edges move, so its depth changes by that edge's shift.", "The level (+1/0) is shallow: no deeper state of its electron was found by a search that began in PBEsol, and a hydrogen-like model with a calculated band mass of 0.25 free-electron masses binds it by roughly 0.025 eV.", "At a charge of +1, it has 1 O at 1.00 Å.", "H₂ is taken as no richer than at 1000 K and 1 bar, and all else is at 0 K. Steam and hydrogen's other gaseous compounds are counted only as solids at 0 K, so in a crystal that hydrogen reduces easily the true formation energy is higher. With the Fermi level less than 1.97 eV above the valence-band top its energy is below zero, so it would form until it had pushed the Fermi level back."]}, "run_times": {"this_property": ["Our DFT code, r²SCAN single point (18 atoms, 75 k-points): 7 s on 4 vCPUs (Intel Xeon 6975P-C).", "Our DFT code, HSE06 single point with band energies (18 atoms, 75 k-points, bands at 2 k-points): 68 s on 16 vCPUs (AMD EPYC).", "Our DFT code, r²SCAN single point with band energies (18 atoms, 108 k-points, bands at 4 k-points): 11 s on 4 vCPUs (Intel Xeon Platinum 8488C).", "Our DFT code, r²SCAN DFPT Γ-point phonons, permittivity and Born charges with their ground state (18 atoms, 64 k-points, further k-points of its own for the field's response): 2.4 min on 4 vCPUs (AMD EPYC).", "pydefect, finite-size charge corrections, 14 runs: 2 to 3 s each on 4 vCPUs (AMD EPYC), summing to 29 s.", "Its runs, timed or not, include those on the perfect crystal, and any on an element, but not those behind its hull of competing phases."]}}